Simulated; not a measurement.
{"formula": "ZrCoZn2", "space_group": "Cmcm", "property": "plasma frequency and Fermi velocity", "method": {"name": "r²SCAN", "program": "The DFT code and BoltzTraP2 26.3.1", "known_error": "In our tests on 28 metals, its plasma frequencies missed the measured ones by 13% in the median and were mostly too high, most of all in the magnets Fe and FeSn, at 1.7 and 2.6 times the measured."}, "notes": ["BoltzTraP2 interpolated the bands from 2584 irreducible k-points. The sums over the Fermi surface are at 300 K, without spin–orbit coupling. The plasma frequency is Drude's, unscreened. All electrons are taken to have one mean free path λ, which isn't calculated. Correlations that make electrons heavier are left out.", "These are the figures of the magnetic order that is given, and can change much with that order.", "The remaining notes are on the crystal's structure and ground state.", "r²SCAN puts the magnetic metals Cr, Fe and Co too low in energy beside many of their compounds, so one that has been made can seem unstable, most of all where that element is among its competing phases.", "r²SCAN can give a metal moments that are too large, or that the real one lacks, and can choose the wrong order."], "values": {"plasma_frequency_eV": 2.9, "rms_fermi_velocity_1e5_m_per_s": 2.56, "resistivity_times_mean_free_path_1e-16_ohm_m2": 16.9, "lowest_plasma_frequency_eV": 2.43, "highest_plasma_frequency_eV": 3.55, "resistivity_times_mean_free_path_along_best_axis_1e-16_ohm_m2": 12.9, "resistivity_times_mean_free_path_along_worst_axis_1e-16_ohm_m2": 20.0}, "structure": {"cell": {"a": 3.985, "b": 8.839, "c": 6.865}, "sites": [["Zr", "4c", 0, 0.0713, 0.25], ["Co", "4c", 0, 0.7769, 0.25], ["Zn", "8f", 0, 0.3616, 0.057]], "relaxed_in": "r²SCAN", "starting_structure": "a calculated one from the Alexandria database"}, "ground_state": {"method": "r²SCAN", "program": "dft", "energy_above_hull_meV_per_atom": 107, "magnetic_order": "antiferromagnetic"}, "notes_on_the_results": {"notes": ["The plasma frequency is 3.55 eV along a, 2.58 along b and 2.43 along c, with a root mean square of 2.90. On their own k-mesh, these sums have 0.74 states per eV and atom at the Fermi level.", "The resistivity times λ is 12.9 × 10⁻¹⁶ Ω m² along a, 20.0 along b and 20.0 along c, with a harmonic mean of 16.9."]}, "run_times": {"this_property": ["r²SCAN single point with band energies, 14 runs (16 atoms, 400 k-points, spin-polarised): from 47 s (bands at 69 k-points) to 2.1 min (bands at 320 k-points) on 16 vCPUs, summing to 19 min.", "BoltzTraP2, band interpolation and Boltzmann transport, 5 runs (16 atoms, 24 bands): from 3 s (69 irreducible k-points) to 43 s (2,584 irreducible k-points) on 4 vCPUs (AMD EPYC), summing to 63 s.", "Together these used 5.2 vCPU-hours."]}}